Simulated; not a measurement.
{"film": "amorphous In–Ga–Zn oxide (In:Ga:Zn = 1:1:4)", "defect": "one added H", "method": "Plane-wave PAW DFT in VASP 6.6.1, with the potentials In_d, Ga_d_GW, Zn, O and H, at 450 eV, in a periodic amorphous cell of about 72 metal atoms, made self-consistent at the one k-point (¼, ¼, ¼). Each run begins with a rough one in PBEsol, which in a charged cell gives a BRMIX warning, as it starts from neutral atoms. Every run is a single point at a structure that r²SCAN relaxed in our DFT code, in a cell that a learned potential had quenched. A defect's structure is a minimum from a search about one site. It needn't be the lowest there, nor its charge the stable one. The cell has one defect for about 100 O, and a uniform background cancels any charge. Its O are matched to the perfect film's by the least movement, which also names any vacant site, and a distance from the defect is from the nearest of that site and its H. The O K edge is the absorption of X-rays by one O's 1s electron, in the dipole approximation, as the mean of three polarisations. The cell is made self-consistent, without spin, with a whole 1s electron or half of one taken from that O and from the cell, in the meta-GGA r²SCAN or LAK. With that density held, the empty levels are found at four special k-points. A line's energy is its level, plus the cost in total energy of the whole hole in the same functional, plus one constant for each method, which puts crystalline ZnO's highest peak at 537.6 eV, the median of seven published spectra, which span 1.1 eV. Lines are Gaussians, 1 eV wide at half height, and there are no vibrations or excitations of a second electron. Everything is for 528 to 548 eV. The edge is where the cross-section first reaches 0.25 Mb, the mean energy is weighted by it, and a peak is a maximum that stands out by 3% of the highest. An initial-state shift is the depth of r²SCAN's 1s level with no hole, less the mean in the perfect cell. For that, the levels of the half of the atoms that lie furthest from the defect are aligned with the perfect cell's. The O is the hydroxyl's, or at a vacancy the one within 4 Å whose level the vacancy changes most, up or down. It's compared with the O at the same site of the perfect film. A film's spectrum would be the mean over all its O. The initial-state shifts aren't corrected for the charged defect's periodic images or background. In, Ga and Zn count as bonded to O within 2.65, 2.35 and 2.5 Å, and to H within 2.45, 2.2 and 2.25, and H to O within 1.3. Sites with no such form, which can be most of them, give no value. Two sites that lead to one form count once, and a quantity is over those that have it in all its methods.", "film's_making": "The film is modelled by 6 cubic, periodic and stoichiometric cells of 156 atoms, with no surface and no hydrogen of their own. A learned potential cooled each from a melt, at 10 K/ps from 1,900 to 700 K, at no pressure. 2 more of this film's cells were dropped for beginning to crystallise. r²SCAN relaxed the cells to zero pressure, though a cube keeps a shear stress of about 1 GPa, and aged them: it put a vacancy (neutral, and +2) or a proton at each O, or a hydride beside each metal atom, relaxed, undid that and relaxed again, and kept any form that was over 0.04 eV lower with no O–O or metal–metal bond. A wider search can still find lower ones. A sputtered or ALD film isn't made so, and its structure may differ.", "known_errors": "At three sites in r²SCAN with a whole hole, a 3×3×3 mesh in place of the four k-points changed the cross-section by 1% on average, and moved the edge and peaks by at most 0.1 eV, though a faint peak can come or go. No larger cell was tried, and no second code has repeated a spectrum.", "lab_check": "Six measured peaks of crystalline β-Ga₂O₃, In₂O₃ and Mg(OH)₂ were compared with our nearest ones. On the scale that we had fixed beforehand, from the highest peaks of ZnO and MgO, r²SCAN's with a whole hole were 1.0 eV off on average, or 30% of the peaks' spacing, which misses our bar of 15%. That matched different peaks of MgO, so after seeing the spectra we set the scale here on ZnO alone. On it the miss is 0.5 eV (15%) with a whole hole in either functional, which is no fresh test. Half a hole does as well on the oxides, but gives no separate first peak in the hydroxide. The heights weren't checked, and we found no measured spectrum of a film like these or of a defect.", "summary_of": "O K edges", "density_g/cm³": 5.7, "cells": 6, "the change from the perfect film in the edge of a hydroxyl's O at charge +1, in eV": {"values": 23, "how_many_of_those_are_of_a_form_that": {"leaves a lasting rearrangement of the film": 12, "lies over another that a wider search found at its site": 1}, "mean": {"r²SCAN, whole hole": 1.75, "r²SCAN, half a hole": 1.92, "LAK, whole hole": 1.85}, "standard_deviation": {"r²SCAN, whole hole": 0.25, "r²SCAN, half a hole": 0.27, "LAK, whole hole": 0.27}, "least": {"r²SCAN, whole hole": 1.24, "r²SCAN, half a hole": 1.35, "LAK, whole hole": 1.25}, "most": {"r²SCAN, whole hole": 2.39, "r²SCAN, half a hole": 2.61, "LAK, whole hole": 2.5}, "mean_by_the_atom's_neighbours,_or_for_a_hydroxyl's_H_by_its_O's": {"GaZn2 (4 values)": {"r²SCAN, whole hole": 1.78, "r²SCAN, half a hole": 1.92, "LAK, whole hole": 1.88}, "InZn2 (6 values)": {"r²SCAN, whole hole": 1.86, "r²SCAN, half a hole": 1.97, "LAK, whole hole": 1.98}, "Zn3 (5 values)": {"r²SCAN, whole hole": 1.76, "r²SCAN, half a hole": 2.02, "LAK, whole hole": 1.88}}}, "the change from the perfect film in the mean energy of a hydroxyl's O at charge +1, in eV": {"values": 23, "how_many_of_those_are_of_a_form_that": {"leaves a lasting rearrangement of the film": 12, "lies over another that a wider search found at its site": 1}, "mean": {"r²SCAN, whole hole": 0.91, "r²SCAN, half a hole": 1.34, "LAK, whole hole": 0.95}, "standard_deviation": {"r²SCAN, whole hole": 0.23, "r²SCAN, half a hole": 0.23, "LAK, whole hole": 0.23}, "least": {"r²SCAN, whole hole": 0.41, "r²SCAN, half a hole": 0.92, "LAK, whole hole": 0.46}, "most": {"r²SCAN, whole hole": 1.45, "r²SCAN, half a hole": 1.86, "LAK, whole hole": 1.51}, "mean_by_the_atom's_neighbours,_or_for_a_hydroxyl's_H_by_its_O's": {"GaZn2 (4 values)": {"r²SCAN, whole hole": 0.92, "r²SCAN, half a hole": 1.34, "LAK, whole hole": 0.98}, "InZn2 (6 values)": {"r²SCAN, whole hole": 1.04, "r²SCAN, half a hole": 1.48, "LAK, whole hole": 1.09}, "Zn3 (5 values)": {"r²SCAN, whole hole": 0.74, "r²SCAN, half a hole": 1.2, "LAK, whole hole": 0.79}}}, "the edge of a hydroxyl's O at charge +1, in eV": {"values": 23, "how_many_of_those_are_of_a_form_that": {"leaves a lasting rearrangement of the film": 12, "lies over another that a wider search found at its site": 1}, "mean": {"r²SCAN, whole hole": 533.6, "r²SCAN, half a hole": 533.64, "LAK, whole hole": 533.64}, "standard_deviation": {"r²SCAN, whole hole": 0.43, "r²SCAN, half a hole": 0.51, "LAK, whole hole": 0.42}, "least": {"r²SCAN, whole hole": 532.39, "r²SCAN, half a hole": 532.22, "LAK, whole hole": 532.48}, "most": {"r²SCAN, whole hole": 534.19, "r²SCAN, half a hole": 534.3, "LAK, whole hole": 534.27}, "mean_by_the_atom's_neighbours,_or_for_a_hydroxyl's_H_by_its_O's": {"GaZn2 (4 values)": {"r²SCAN, whole hole": 533.95, "r²SCAN, half a hole": 534.03, "LAK, whole hole": 533.98}, "InZn2 (6 values)": {"r²SCAN, whole hole": 533.54, "r²SCAN, half a hole": 533.46, "LAK, whole hole": 533.61}, "Zn3 (5 values)": {"r²SCAN, whole hole": 533.64, "r²SCAN, half a hole": 533.73, "LAK, whole hole": 533.65}}}, "the mean energy of a hydroxyl's O at charge +1, in eV": {"values": 23, "how_many_of_those_are_of_a_form_that": {"leaves a lasting rearrangement of the film": 12, "lies over another that a wider search found at its site": 1}, "mean": {"r²SCAN, whole hole": 539.5, "r²SCAN, half a hole": 540.19, "LAK, whole hole": 539.49}, "standard_deviation": {"r²SCAN, whole hole": 0.21, "r²SCAN, half a hole": 0.24, "LAK, whole hole": 0.23}, "least": {"r²SCAN, whole hole": 539.11, "r²SCAN, half a hole": 539.8, "LAK, whole hole": 539.06}, "most": {"r²SCAN, whole hole": 539.88, "r²SCAN, half a hole": 540.62, "LAK, whole hole": 539.92}, "mean_by_the_atom's_neighbours,_or_for_a_hydroxyl's_H_by_its_O's": {"GaZn2 (4 values)": {"r²SCAN, whole hole": 539.58, "r²SCAN, half a hole": 540.35, "LAK, whole hole": 539.58}, "InZn2 (6 values)": {"r²SCAN, whole hole": 539.53, "r²SCAN, half a hole": 540.18, "LAK, whole hole": 539.53}, "Zn3 (5 values)": {"r²SCAN, whole hole": 539.42, "r²SCAN, half a hole": 540.14, "LAK, whole hole": 539.4}}}}